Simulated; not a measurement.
{"formula": "CoCuGa2", "space_group": "P4/mmm", "property": "plasma frequency and Fermi velocity", "method": {"name": "r²SCAN", "program": "The DFT code and BoltzTraP2 26.3.1", "known_error": "In our tests on 28 metals, its plasma frequencies missed the measured ones by 13% in the median and were mostly too high, most of all in the magnets Fe and FeSn, at 1.7 and 2.6 times the measured."}, "notes": ["BoltzTraP2 interpolated the bands from 507 irreducible k-points. The sums over the Fermi surface are at 300 K, without spin–orbit coupling. The plasma frequency is Drude's, unscreened. All electrons are taken to have one mean free path λ, which isn't calculated. Correlations that make electrons heavier are left out.", "These are the figures of the magnetic order that is given, and can change much with that order.", "The remaining notes are on the crystal's structure and ground state.", "r²SCAN puts the magnetic metals Cr, Fe and Co too low in energy beside many of their compounds, so one that has been made can seem unstable, most of all where that element is among its competing phases.", "r²SCAN can give a metal moments that are too large, or that the real one lacks, and can choose the wrong order."], "structure": {"cell": {"a": 2.962, "c": 5.676}, "sites": [["Co", "1a", 0, 0, 0], ["Cu", "1b", 0, 0, 0.5], ["Ga", "2h", 0.5, 0.5, 0.2366]], "relaxed_in": "r²SCAN", "starting_structure": "a calculated one from the Alexandria database"}, "values": {"plasma_frequency_eV": 5.27, "rms_fermi_velocity_1e5_m_per_s": 7.56, "resistivity_times_mean_free_path_1e-16_ohm_m2": 14.0, "lowest_plasma_frequency_eV": 3.13, "highest_plasma_frequency_eV": 6.06, "resistivity_times_mean_free_path_along_best_axis_1e-16_ohm_m2": 10.9, "resistivity_times_mean_free_path_along_worst_axis_1e-16_ohm_m2": 33.1}, "ground_state": {"method": "r²SCAN", "program": "dft", "energy_above_hull_meV_per_atom": 78, "magnetic_order": "antiferromagnetic"}, "notes_on_the_results": {"notes": ["The plasma frequency is 6.06 eV in the ab plane and 3.13 along c, with a root mean square of 5.27. On their own k-mesh, these sums have 0.23 states per eV and atom at the Fermi level.", "The resistivity times λ is 10.9 × 10⁻¹⁶ Ω m² in the ab plane and 33.1 along c, with a harmonic mean of 14.0."]}, "run_times": {"this_property": ["r²SCAN single point with band energies, 5 runs (8 atoms, 2,048 k-points, spin-polarised): from 12 s (bands at 198 k-points) to 60 s (bands at 320 k-points) on 16 vCPUs, summing to 2.8 min.", "BoltzTraP2, band interpolation and Boltzmann transport, 3 runs (8 atoms): from 16 s (8 bands, 84 irreducible k-points) to 17 s (10 bands, 507 irreducible k-points) on 4 vCPUs (AMD EPYC), summing to 49 s.", "Together these used 49 vCPU-minutes."]}}